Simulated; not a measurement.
{"material": "amorphous SiO₂/largely crystalline HfO₂ with an oxide layer of 75% Th and 25% Sr", "family": "dipole layers between amorphous silica and largely crystalline hafnia", "design": {"dopant": "Sr", "codopant": "Th", "share": 75}, "added_cations_1e14_per_cm2": {"Sr": 1.81, "Th": 5.44}, "method": "Learned potentials made this structure. NEP89 quenched the two films, and PET-MAD relaxed them, and then, with every mass set to 25 u, melted the middle of the stack at 5000 K, held it at 3200 K for 4.5 ps, cooled it to 1400 K in 9 ps and then to 100 K, and relaxed it. r²SCAN at 500 eV (PAW, Γ point, dipole correction) then relaxed it for up to 12 steps, towards 0.12 eV/Å. Atoms tagged 0 stayed where the potentials put them, and those tagged 2 moved as one body. The undoped stacks' and crystalline oxides' values were calculated beforehand in the DFT code, with the same PAW files. A threshold shift is the vacuum step of a blank, which is the same stack with a layer of HfO₂, less this stack's.", "check_against_measurements": "This method missed its check: for six elements, differences between mean shifts were 0.32 V off, where 0.25 was allowed and predicting no change gives 0.44. That supports a large change's direction, and not its size. The other quantities are unchecked. Measured with Sr alone, in other stacks: the most negative of five caps of unknown dose (Kirsch et al., Applied Physics Letters, 2008), whose shifts were 0.25 to 0.6 V in size (Sivasubramani et al., VLSI Symposium 2007). No measured shift was compared for Th.", "limits": "There is no silicon channel, gate metal or fixed charge, and the layer was put at the interface by hand. The potentials have no explicit long-range electrostatics. PET-MAD's energies favour large dipoles more than r²SCAN's do, so it probably exaggerates differences between layers. The slab's free faces can set its gap. The melt's height is fixed by an assumed volume for each oxide, which the added thickness mostly repeats.", "note": "This is one small glass. Its step scatters from glass to glass by 0.6 to 1.2 V, depending on the layer, so only the mean of many is a prediction. A state's shares are as the DFT code divides it among the atoms, and another division would give other shares.", "zero_of_the_shifts": "The blank only adds HfO₂ to HfO₂, which should shift nothing, yet its vacuum step lies 0.26 ± 0.05 V from that of the stack with no layer, for an unknown cause. So the zero of these shifts is unsure by about that much, and those from the blank were mostly more negative than the measured ones.", "threshold_shift_of_all_cells_V": {"mean": -0.555, "standard_error": 0.072, "cells": 128, "mean_from_the_stack_with_no_layer": -0.291}, "r2SCAN": {"vacuum_step_hafnia_less_silica_eV": -1.792, "slab_gap_eV": 4.287, "highest_filled_state_shares": {"Si": 0.01, "O": 0.94, "Hf": 0.02, "Th": 0.03, "Sr": 0.01}, "lowest_empty_state_shares": {"Si": 0.0, "O": 0.4, "Hf": 0.58, "Th": 0.01, "Sr": 0.0}, "threshold_shift_V": 0.396, "largest_force_left_eV_per_angstrom": 0.395, "dopants": {"Sr": {"effective_coordination_number": 4.87, "oxygen_bond_angstrom": 2.526, "share_of_its_oxygens_on_Si": 0.8, "share_of_its_oxygens_on_Hf": 0.1}, "Th": {"effective_coordination_number": 5.7, "oxygen_bond_angstrom": 2.329, "share_of_its_oxygens_on_Si": 0.49, "share_of_its_oxygens_on_Hf": 0.63}}, "Si_O_Si_bridges": 38, "oxygens_on_one_Si": 20, "O_O_bonds": 0}, "structure_from_the_learned_potentials": {"cell_angstrom": [10.5, 10.5, 29.0], "elements": "Si O O Si O O O O O O O O O O Si O O O O Si O Si O Si O O O Si O O Si O Si Si O O O O O Si O O Si Si Si Si Si O O O O O O Si Si O O O Si Si Si Si O O O O O O Si Si O O O O Hf O O Hf Hf O O Hf O O O O O Hf Hf O O Hf Hf O O Hf O O O O O Hf O O O Hf Hf Hf O O Hf O O O Hf O O O O O O O O Hf O Hf Hf Hf Hf O O O O O O O O Hf Hf Hf Hf O O O O Th O O Th O Th Th O O O O O O Sr O Sr Th O O Th O", "tags": "1001111100110100100000001010110110011001000101000001100100111100111110012212212222211111122211212111212122211212122211221122112121112212122211111111111111111111111111", "positions_angstrom": [[4.708, 5.278, 9.568], [6.033, 1.217, 6.078], [3.886, 8.082, 8.394], [2.694, 0.932, 16.847], [3.55, 2.55, 12.386], [1.112, 6.138, 11.59], [6.004, 1.047, 11.769], [4.547, 3.729, 10.159], [4.447, 2.524, 7.804], [1.002, 2.716, 5.041], [3.125, 5.823, 9.714], [10.317, 0.017, 9.527], [8.086, 0.843, 7.763], [1.432, 8.196, 9.506], [3.244, 1.565, 8.334], [6.092, 9.52, 7.61], [6.192, 5.85, 15.083], [9.304, 9.105, 7.812], [6.905, 5.936, 5.806], [1.547, 9.244, 5.645], [5.449, 5.414, 8.057], [9.769, 4.477, 8.273], [0.288, 3.91, 7.173], [2.596, 6.413, 5.768], [8.702, 10.409, 14.008], [10.462, 9.365, 5.365], [9.868, 8.418, 11.112], [6.982, 0.121, 6.78], [2.812, 9.95, 16.343], [1.926, 3.85, 10.846], [2.14, 1.703, 5.656], [8.379, 5.981, 11.76], [6.419, 4.262, 14.831], [4.805, 9.402, 8.581], [7.857, 9.764, 5.712], [8.856, 3.618, 9.298], [0.86, 8.389, 13.518], [8.753, 5.523, 7.583], [1.642, 5.239, 5.17], [3.269, 2.968, 10.862], [5.622, 3.816, 5.905], [9.032, 7.354, 5.749], [8.516, 5.862, 6.019], [7.341, 9.573, 13.878], [4.952, 2.414, 6.254], [9.914, 0.414, 14.975], [9.152, 8.893, 6.177], [4.192, 6.049, 5.748], [2.104, 0.169, 5.104], [2.278, 7.878, 5.063], [9.487, 4.816, 5.158], [2.918, 1.728, 9.884], [1.42, 10.012, 11.464], [5.515, 5.344, 6.421], [2.284, 7.912, 8.145], [5.334, 9.48, 10.131], [2.138, 6.531, 7.323], [2.01, 1.713, 7.292], [0.504, 9.269, 10.349], [1.531, 9.847, 13.059], [1.62, 5.325, 10.277], [8.865, 10.335, 8.818], [3.814, 0.082, 8.172], [1.738, 9.137, 7.248], [0.377, 5.287, 9.243], [0.719, 0.442, 13.977], [5.806, 5.83, 10.604], [7.805, 10.275, 10.057], [6.505, 10.206, 11.031], [0.465, 4.179, 5.583], [3.65, 2.209, 5.306], [7.952, 4.116, 15.503], [7.371, 10.075, 23.893], [2.123, 3.064, 23.91], [7.684, 8.282, 19.846], [2.123, 10.069, 23.898], [4.566, 6.561, 23.959], [2.44, 8.324, 19.864], [5.995, 3.064, 22.419], [9.81, 3.068, 23.956], [7.37, 3.071, 23.886], [0.75, 10.069, 22.426], [9.812, 6.571, 23.95], [6.417, 3.966, 13.238], [3.089, 6.743, 15.346], [6.26, 9.961, 20.319], [1.401, 1.233, 17.888], [9.609, 3.745, 14.406], [7.718, 4.858, 19.793], [2.123, 6.571, 23.909], [4.566, 3.059, 23.954], [0.752, 3.07, 22.435], [2.448, 4.761, 19.818], [6.333, 3.105, 20.181], [10.136, 4.819, 22.141], [5.083, 9.938, 18.72], [2.159, 8.317, 21.947], [6.323, 8.263, 18.282], [8.791, 10.016, 20.018], [3.095, 10.044, 13.454], [7.407, 8.318, 21.942], [10.052, 6.925, 12.4], [10.134, 8.32, 22.135], [1.132, 4.944, 18.332], [2.162, 4.821, 21.954], [8.665, 8.319, 23.524], [3.415, 1.312, 23.532], [7.789, 1.341, 19.796], [1.066, 6.619, 20.309], [7.409, 4.827, 21.937], [2.378, 1.346, 19.862], [4.566, 10.061, 23.957], [6.258, 6.586, 20.305], [9.812, 10.069, 23.949], [8.662, 1.319, 23.52], [7.406, 1.32, 21.935], [1.082, 2.975, 20.192], [9.011, 8.248, 18.216], [10.134, 1.322, 22.136], [4.879, 1.312, 22.135], [0.992, 10.156, 20.152], [3.051, 2.002, 15.73], [4.884, 4.815, 22.144], [3.415, 8.311, 23.532], [3.837, 1.069, 18.064], [4.984, 6.593, 18.71], [8.662, 4.819, 23.524], [10.343, 6.6, 18.644], [5.996, 10.065, 22.424], [3.559, 6.527, 20.136], [10.411, 6.809, 16.556], [3.843, 8.276, 18.32], [2.159, 1.324, 21.947], [4.883, 8.313, 22.141], [8.977, 5.139, 18.011], [7.372, 6.57, 23.903], [10.228, 9.935, 16.257], [0.753, 6.57, 22.432], [6.001, 6.565, 22.429], [3.418, 4.812, 23.537], [10.171, 9.949, 18.437], [8.836, 6.564, 20.116], [3.568, 10.09, 20.099], [3.578, 3.015, 19.798], [9.583, 5.86, 14.194], [5.222, 3.087, 18.123], [1.125, 8.328, 18.307], [5.372, 3.307, 15.63], [10.245, 3.141, 17.766], [7.632, 8.096, 14.48], [1.663, 8.108, 15.782], [7.676, 3.996, 11.173], [9.588, 1.917, 15.456], [3.808, 4.974, 18.098], [9.171, 1.178, 18.215], [0.566, 3.972, 15.754], [6.101, 10.351, 14.55], [8.797, 3.146, 19.722], [6.064, 6.832, 12.746], [6.404, 1.077, 18.33], [2.896, 4.494, 15.703], [8.283, 6.561, 15.99], [9.244, 3.315, 12.529], [6.905, 9.19, 12.303], [4.562, 1.228, 13.77], [6.412, 5.087, 18.216]]}, "structure_after_r2SCAN": {"cell_angstrom": [10.5, 10.5, 29.0], "elements": "Si O O Si O O O O O O O O O O Si O O O O Si O Si O Si O O O Si O O Si O Si Si O O O O O Si O O Si Si Si Si Si O O O O O O Si Si O O O Si Si Si Si O O O O O O Si Si O O O O Hf O O Hf Hf O O Hf O O O O O Hf Hf O O Hf Hf O O Hf O O O O O Hf O O O Hf Hf Hf O O Hf O O O Hf O O O O O O O O Hf O Hf Hf Hf Hf O O O O O O O O Hf Hf Hf Hf O O O O Th O O Th O Th Th O O O O O O Sr O Sr Th O O Th O", "tags": "1001111100110100100000001010110110011001000101000001100100111100111110012212212222211111122211212111212122211212122211221122112121112212122211111111111111111111111111", "positions_angstrom": [[4.702, 5.358, 9.56], [6.033, 1.217, 6.078], [3.886, 8.082, 8.394], [3.463, 0.627, 16.36], [3.858, 2.483, 12.394], [1.106, 6.229, 11.528], [6.185, 0.959, 11.697], [4.669, 3.797, 10.186], [4.447, 2.524, 7.804], [1.002, 2.716, 5.041], [3.101, 5.789, 9.66], [10.406, 0.106, 9.394], [8.086, 0.843, 7.763], [1.345, 8.106, 9.43], [3.244, 1.565, 8.334], [6.092, 9.52, 7.61], [6.619, 5.83, 15.223], [9.304, 9.105, 7.812], [6.905, 5.936, 5.806], [1.547, 9.244, 5.645], [5.449, 5.414, 8.057], [9.769, 4.477, 8.273], [0.288, 3.91, 7.173], [2.596, 6.413, 5.768], [9.12, 10.28, 13.739], [10.462, 9.365, 5.365], [9.923, 8.619, 11.08], [6.982, 0.121, 6.78], [3.733, 9.743, 15.64], [2.121, 3.943, 11.133], [2.14, 1.703, 5.656], [8.514, 6.048, 11.425], [6.772, 4.326, 14.594], [4.805, 9.402, 8.581], [7.857, 9.764, 5.712], [8.819, 3.541, 9.162], [1.152, 8.41, 13.253], [8.753, 5.523, 7.583], [1.642, 5.239, 5.17], [3.428, 2.997, 10.917], [5.622, 3.816, 5.905], [9.032, 7.354, 5.749], [8.516, 5.862, 6.019], [7.796, 9.37, 13.663], [4.952, 2.414, 6.254], [10.42, 0.289, 14.59], [9.152, 8.893, 6.177], [4.192, 6.049, 5.748], [2.104, 0.169, 5.104], [2.278, 7.878, 5.063], [9.487, 4.816, 5.158], [2.949, 1.843, 9.882], [1.696, 10.01, 11.105], [5.515, 5.344, 6.421], [2.284, 7.912, 8.145], [5.379, 9.469, 10.114], [2.138, 6.531, 7.323], [2.01, 1.713, 7.292], [0.554, 9.323, 10.194], [1.842, 9.789, 12.674], [1.646, 5.303, 10.331], [8.934, 10.372, 8.761], [3.814, 0.082, 8.172], [1.738, 9.137, 7.248], [0.41, 5.126, 9.309], [1.124, 0.513, 13.494], [5.748, 6.018, 10.568], [7.91, 10.227, 9.993], [6.641, 10.105, 10.939], [0.465, 4.179, 5.583], [3.65, 2.209, 5.306], [8.303, 3.949, 15.082], [8.357, 9.77, 23.277], [3.109, 2.759, 23.295], [8.62, 7.977, 19.239], [3.109, 9.763, 23.282], [5.552, 6.256, 23.344], [3.414, 8.038, 19.231], [6.981, 2.759, 21.803], [10.796, 2.763, 23.341], [8.356, 2.766, 23.271], [1.736, 9.764, 21.811], [10.798, 6.266, 23.334], [6.512, 4.426, 13.016], [3.785, 6.519, 14.234], [7.186, 9.618, 19.666], [2.236, 0.803, 17.44], [9.924, 3.546, 13.935], [8.678, 4.573, 19.207], [3.109, 6.266, 23.293], [5.552, 2.754, 23.338], [1.738, 2.765, 21.82], [3.387, 4.493, 19.192], [7.3, 2.786, 19.607], [11.121, 4.514, 21.525], [6.045, 9.646, 18.031], [3.145, 8.011, 21.331], [7.32, 7.931, 17.58], [9.72, 9.718, 19.456], [3.432, 9.756, 13.016], [8.393, 8.013, 21.326], [9.979, 7.015, 12.261], [11.12, 8.015, 21.519], [2.05, 4.645, 17.706], [3.148, 4.516, 21.338], [9.651, 8.014, 22.908], [4.401, 1.006, 22.916], [8.712, 1.072, 19.182], [2.042, 6.324, 19.679], [8.395, 4.521, 21.322], [3.331, 1.056, 19.301], [5.552, 9.756, 23.341], [7.204, 6.323, 19.675], [10.798, 9.764, 23.334], [9.648, 1.014, 22.905], [8.392, 1.014, 21.319], [2.046, 2.689, 19.612], [9.94, 7.956, 17.632], [11.12, 1.017, 21.521], [5.865, 1.007, 21.52], [1.959, 9.818, 19.616], [3.476, 1.827, 15.31], [5.87, 4.51, 21.528], [4.401, 8.006, 22.917], [4.726, 0.8, 17.416], [5.915, 6.286, 18.027], [9.648, 4.514, 22.908], [11.318, 6.315, 18.002], [6.982, 9.76, 21.808], [4.528, 6.262, 19.503], [11.294, 6.61, 15.931], [4.799, 7.991, 17.651], [3.145, 1.019, 21.331], [5.868, 8.008, 21.526], [9.9, 4.88, 17.387], [8.358, 6.265, 23.287], [11.009, 9.782, 15.743], [1.739, 6.264, 21.816], [6.987, 6.26, 21.814], [4.404, 4.507, 22.921], [11.092, 9.676, 17.912], [9.809, 6.27, 19.506], [4.544, 9.805, 19.431], [4.524, 2.715, 19.22], [9.89, 5.622, 13.856], [6.091, 2.827, 17.541], [2.081, 8.072, 17.677], [5.807, 3.139, 15.165], [11.151, 2.871, 17.123], [8.344, 7.862, 13.984], [2.448, 7.882, 15.11], [7.621, 4.144, 10.946], [10.002, 1.762, 15.127], [4.718, 4.682, 17.54], [10.098, 0.897, 17.692], [1.103, 3.731, 15.056], [6.572, 9.992, 14.525], [9.753, 2.88, 19.089], [5.778, 6.896, 12.823], [7.314, 0.807, 17.713], [3.356, 4.153, 14.456], [8.936, 6.393, 15.711], [9.186, 3.205, 12.204], [7.067, 9.092, 12.176], [4.925, 0.846, 13.567], [7.36, 4.765, 17.67]]}, "run_times": ["melt and quench of 2 cells with the learned potential PET-MAD, 64 runs (166 atoms): 2,112 to 5,669 s each on 4 vCPUs (AMD EPYC, Intel Xeon).", "r²SCAN relaxation, 128 runs (166 atoms): 172 to 1,540 s each on 16 vCPUs (AMD EPYC, Intel Xeon).", "HSE06 single point, 4 runs (166 atoms): 456 to 964 s each on 16 vCPUs (AMD EPYC, Intel Xeon)."]}